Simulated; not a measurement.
{"formula": "MnVF6", "space_group": "P-1", "property": "a calculation that gave no result", "of": {"calculation": "the phonons' Boltzmann equation", "settings": {"functional": "r2SCAN+U", "temperature": 300, "grain": 100}}, "method": {"name": "the phonons' Boltzmann equation, for the crystal as relaxed in r²SCAN+U (U = 1.7 eV on Mn and 1 eV on V)", "program": "dft"}, "notes": ["The remaining notes are on the crystal's structure and ground state.", "In our tests on five chlorides and bromides, the gap in r²SCAN with a U was up to 1.5 eV too narrow. We have tested no fluoride, whose gap may be several eV too narrow.", "r²SCAN+U can choose the wrong magnetic order, or give one to a crystal that really has none.", "With a U, an order of the d orbitals can distort a crystal far more than it really does."], "caution": "Some of these results are doubtful; see the notes after them.", "structure": {"cell": {"a": 5.159, "b": 5.161, "c": 5.42, "alpha": 62.12, "beta": 62.42, "gamma": 60.79}, "sites": [["Mn", "1a", 0, 0, 0], ["V", "1h", 0.5, 0.5, 0.5], ["F", "2i", 0.1514, 0.3765, 0.7371], ["F", "2i", 0.2667, 0.8487, 0.2686], ["F", "2i", 0.3812, 0.7331, 0.731]], "relaxed_in": "r²SCAN+U (U = 1.7 eV on Mn and 1 eV on V)", "starting_structure": "a calculated one from the Open Quantum Materials Database"}, "ground_state": {"method": "r²SCAN+U", "program": "dft", "energy_above_hull_meV_per_atom": 0, "magnetic_order": "ferromagnetic"}, "notes_on_the_results": {"notes": ["Those differ slightly, which adds to the error of any difference between the runs, and can by itself fail a check.", "The conductivity isn't settled, since the fitted force constants miss the cubic forces by 32.4%, where the limit is 25%. That is a failure of the fit, which in a magnet or a metal can come of the electrons changing their state as the atoms move.", "The remaining notes are on the crystal's structure and ground state.", "The crystal's relaxation began in space group R-3 with 8 atoms in the primitive cell, and didn't keep that symmetry."]}, "run_times": {"this_calculation": ["Drawing of randomly displaced supercells: 1 s on 4 vCPUs (AMD EPYC).", "r²SCAN+U single point, 161 runs (spin-polarised): from 13 s (24 atoms, 24 k-points) to 3.2 min (40 atoms, 12 k-points) on 16 vCPUs, summing to 2.3 h.", "r²SCAN+U single point, 18 runs (24 atoms, 18 k-points, spin-polarised): 49 s to 3.0 min each on 4 vCPUs (AMD EPYC), summing to 28 min.", "r²SCAN+U single point, 3 runs (40 atoms, spin-polarised): from 7.3 min (12 k-points) to 14 min (16 k-points) on 16 vCPUs (AMD EPYC), summing to 31 min.", "PBEsol+U single point, 4 runs (8 atoms, spin-polarised): from 8 s to 13 s (both of those: 48 k-points, light settings) on 4 vCPUs, summing to 43 s.", "PBEsol+U search for the lowest filling of the orbitals, 2 runs (8 atoms, 3×3×3 k-mesh, spin-polarised, light settings): 31 to 33 s each on 4 vCPUs (AMD EPYC).", "PBEsol+U relaxation, 2 runs (8 atoms, spin-polarised): 12 s (7×7×7 k-mesh, 2 steps) and 22 s (108 k-points, 15 steps) on 16 vCPUs (AMD EPYC).", "PBEsol+U single point with band energies, 2 runs (8 atoms, 7×7×7 k-mesh, spin-polarised): 10 s (bands at 14 k-points) and 15 s (bands at 262 k-points) on 16 vCPUs (AMD EPYC).", "PBEsol+U DFPT permittivity and Born charges with their ground state (8 atoms, 6×6×6 k-mesh, further k-points of its own for the field's response, spin-polarised): 92 s on 16 vCPUs (AMD EPYC).", "phono3py, harmonic phonons, after a fit of force constants to given forces (8 atoms, 1,331 q-points): 63 s on 16 vCPUs (AMD EPYC).", "Together these used 48 vCPU-hours."]}}